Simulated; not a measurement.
{"formula": "Zr3CoP2", "space_group": "P2_1/m", "property": "plasma frequency and Fermi velocity", "method": {"name": "r²SCAN", "program": "The DFT code and BoltzTraP2 26.3.1", "known_error": "In our tests on 28 metals, its plasma frequencies missed the measured ones by 13% in the median and were mostly too high, most of all in the magnets Fe and FeSn, at 1.7 and 2.6 times the measured."}, "notes": ["BoltzTraP2 interpolated the bands from 1025 irreducible k-points. The sums over the Fermi surface are at 300 K, without spin–orbit coupling. The plasma frequency is Drude's, unscreened. All electrons are taken to have one mean free path λ, which isn't calculated. Correlations that make electrons heavier are left out."], "structure": {"cell": {"a": 10.433, "b": 3.687, "c": 10.449, "beta": 92.52}, "sites": [["Zr", "2e", 0.054, 0.25, 0.3776], ["Zr", "2e", 0.2109, 0.25, 0.7144], ["Zr", "2e", 0.3728, 0.25, 0.4322], ["Zr", "2e", 0.5575, 0.25, 0.1246], ["Zr", "2e", 0.6926, 0.25, 0.82], ["Zr", "2e", 0.8893, 0.25, 0.061], ["Co", "2e", 0.1463, 0.25, 0.146], ["Co", "2e", 0.6249, 0.25, 0.383], ["P", "2e", 0.3009, 0.25, 0.9886], ["P", "2e", 0.4713, 0.25, 0.6845], ["P", "2e", 0.8153, 0.25, 0.4815], ["P", "2e", 0.9661, 0.25, 0.8119]], "relaxed_in": "r²SCAN", "starting_structure": "a calculated one from the Alexandria database"}, "values": {"plasma_frequency_eV": 2.04, "rms_fermi_velocity_1e5_m_per_s": 2.42, "resistivity_times_mean_free_path_1e-16_ohm_m2": 30.1, "lowest_plasma_frequency_eV": 1.47, "highest_plasma_frequency_eV": 2.75, "resistivity_times_mean_free_path_along_best_axis_1e-16_ohm_m2": 17.5, "resistivity_times_mean_free_path_along_worst_axis_1e-16_ohm_m2": 54.2}, "ground_state": {"method": "r²SCAN", "program": "dft", "energy_above_hull_meV_per_atom": 0, "magnetic_order": "none"}, "notes_on_the_results": {"notes": ["The plasma frequency is 2.75 eV along b, 1.67 at 5° from the normal to the ab plane and 1.47 at 5° from a, with a root mean square of 2.04. On their own k-mesh, these sums have 0.45 states per eV and atom at the Fermi level.", "The resistivity times λ is 17.5 × 10⁻¹⁶ Ω m² along b, 41.6 at 9° from the normal to the ab plane and 54.2 at 9° from a, with a harmonic mean of 30.1.", "The remaining notes are on the crystal's structure and ground state.", "The crystal's relaxation began in space group Pnma with 24 atoms in the primitive cell, and didn't keep that symmetry."]}, "run_times": {"this_property": ["r²SCAN single point with band energies, 2 runs (24 atoms, 108 k-points): 2.9 min (bands at 64 k-points) and 4.3 min (bands at 154 k-points) on 4 vCPUs (Intel Xeon).", "r²SCAN single point with band energies, 6 runs (24 atoms, 108 k-points): from 58 s to 3.3 min (both of those: bands at 320 k-points) on 16 vCPUs (Intel Xeon), summing to 12 min.", "BoltzTraP2, band interpolation and Boltzmann transport, 4 runs (24 atoms): from 3 s (11 bands, 64 irreducible k-points) to 6 s (12 bands, 1,025 irreducible k-points) on 4 vCPUs (AMD EPYC), summing to 19 s.", "Together these used 3.7 vCPU-hours."]}}